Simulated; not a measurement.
{"formula": "CrTi(PO4)2", "space_group": "P1", "property": "orbital make-up of the electronic states", "method": {"name": "r²SCAN+U (U = 1 eV on Cr and 1.4 eV on Ti), with Löwdin's projections of the states", "program": "our DFT code", "known_error": "In our tests on eleven compounds of Cr to Ni, VASP's U, which acts on other orbitals than our DFT code's, gave the d states 1 to 9 points more of the valence edge, in one made the lowest empty state another band's, and moved the d states' centre up by up to 0.4 eV and the anion's p down by up to 0.6 in the five where those were compared, while another choice of orbitals often changes a share by 10 to 60% of itself."}, "notes": ["Our DFT code projects the states on free atoms' orbitals, made orthogonal by Löwdin's method, and our own script averages over energy, so counts and shares are approximate.", "A shell's centre is the mean energy of the middle 80% of its filled states, over all its element's atoms, and its marks are the means around their 10% and 90% points. Its count includes its share of the bonds, so a formally empty shell has one too.", "What a shell has below the lowest energy that is counted, as in the 2s bands of N, O and F, is left out, so its count can be short.", "Energies are from the valence-band top, and states are counted down to −12 eV. A shell may have gaps between its marks, so its centre is a mean and needn't be a level. Weight in a distant band can pull a mark far out, and the centre too.", "The U lowers the filled states of the shell that it acts on and raises the empty ones, so these figures depend on its size.", "The shares of the highest filled and the lowest empty state are means over any states that are degenerate with them. Those within 0.3 eV can differ, since a flatter band nearby can outweigh that state.", "The rest of the states lies in shells that aren't named, such as most elements' outer s, or in no orbital, as between the atoms. Most metals' empty p shells aren't projected on, so their neighbours' counts and shares take in part of that weight.", "The remaining notes are on the crystal's structure and ground state.", "In our tests on oxides, the gap in r²SCAN with a U missed measured ones by 0.5 eV on average, and was about as often too wide as too narrow.", "r²SCAN+U can choose the wrong magnetic order, or give one to a crystal that really has none."], "caution": "The crystal's structure or ground state is in some doubt; see the notes after the results.", "structure": {"cell": {"a": 8.447, "b": 8.545, "c": 8.586, "alpha": 60.31, "beta": 61.48, "gamma": 59.45}, "sites": [["Cr", "1a", 0, 0, 0], ["Cr", "1a", 0.0794, 0.6383, 0.6393], ["Cr", "1a", 0.5037, 0.4946, 0.5021], ["Ti", "1a", 0.4381, 0.854, 0.8525], ["Ti", "1a", 0.5611, 0.1437, 0.1471], ["Ti", "1a", 0.9253, 0.3593, 0.3576], ["P", "1a", 0.2362, 0.2486, 0.9608], ["P", "1a", 0.2449, 0.5474, 0.2505], ["P", "1a", 0.2574, 0.9469, 0.5382], ["P", "1a", 0.7453, 0.0416, 0.4625], ["P", "1a", 0.756, 0.453, 0.7541], ["P", "1a", 0.7671, 0.7544, 0.0279], ["O", "1a", 0.0703, 0.1052, 0.5073], ["O", "1a", 0.0588, 0.3031, 0.1176], ["O", "1a", 0.0607, 0.5164, 0.3121], ["O", "1a", 0.2334, 0.7429, 0.0866], ["O", "1a", 0.227, 0.0848, 0.9353], ["O", "1a", 0.2578, 0.9223, 0.7277], ["O", "1a", 0.2587, 0.4086, 0.7708], ["O", "1a", 0.2821, 0.7497, 0.5494], ["O", "1a", 0.2768, 0.5485, 0.4125], ["O", "1a", 0.4314, 0.9964, 0.3759], ["O", "1a", 0.4207, 0.1783, 1.0094], ["O", "1a", 0.4209, 0.3847, 0.1812], ["O", "1a", 0.5763, 0.6107, 0.8277], ["O", "1a", 0.5807, 0.828, 0.9812], ["O", "1a", 0.5698, 0.9923, 0.621], ["O", "1a", 0.7236, 0.45, 0.5934], ["O", "1a", 0.7191, 0.2376, 0.4554], ["O", "1a", 0.7448, 0.5934, 0.2172], ["O", "1a", 0.7428, 0.0717, 0.2714], ["O", "1a", 0.7755, 0.9161, 0.0576], ["O", "1a", 0.7689, 0.2562, 0.9166], ["O", "1a", 0.9375, 0.4876, 0.6937], ["O", "1a", 0.9436, 0.703, 0.8688], ["O", "1a", 0.9323, 0.8821, 0.4905]], "relaxed_in": "r²SCAN+U (U = 1 eV on Cr and 1.4 eV on Ti)", "starting_structure": "a calculated one from the Materials Project"}, "values": {"filled_shells": {"Cr 3d": {"electrons_per_atom": 4.2, "centre_eV": -2.67, "lower_mark_eV": -6.8, "upper_mark_eV": -0.7}, "Ti 3d": {"electrons_per_atom": 2.0, "centre_eV": -5.64, "lower_mark_eV": -9.5, "upper_mark_eV": -0.5}, "P 3p": {"electrons_per_atom": 1.0, "centre_eV": -7.73, "lower_mark_eV": -8.9, "upper_mark_eV": -4.8}, "O 2p": {"electrons_per_atom": 5.0, "centre_eV": -5.5, "lower_mark_eV": -9.0, "upper_mark_eV": -3.1}}, "shares_within_0.3_eV_of_the_valence_band_top_percent": {"Ti 3d": 42, "Cr 3d": 39, "O 2p": 12, "P 3p": 1, "the rest": 5}, "shares_within_0.3_eV_of_the_conduction_band_bottom_percent": {"Ti 3d": 80, "O 2p": 12, "Cr 3d": 2, "P 3p": 2, "the rest": 4}, "shares_of_the_highest_filled_state_percent": {"Ti 3d": 83, "O 2p": 10, "Cr 3d": 2, "P 3p": 1, "the rest": 4}, "shares_of_the_lowest_empty_state_percent": {"Ti 3d": 81, "O 2p": 12, "Cr 3d": 1, "P 3p": 1, "the rest": 5}}, "ground_state": {"method": "r²SCAN+U", "program": "our DFT code", "energy_above_hull_meV_per_atom": 33, "magnetic_order": "antiferromagnetic", "kind_of_order_is_decided_in_this_method": false}, "notes_on_the_results": {"notes": ["The remaining notes are on the crystal's structure and ground state.", "The magnetic order is undecided, since the lowest states are too close to rank with confidence.", "The electrons with a U may settle in several states, and this is the lowest that a search found in this cell."]}, "run_times": {"this_property": ["Our DFT code, r²SCAN+U single point with density of states (72 atoms, 48 k-points, 245-point k-mesh for the density of states, spin-polarised): 28 min on 16 vCPUs (AMD EPYC)."]}}